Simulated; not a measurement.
{"film": "amorphous In–Ga oxide (In:Ga = 1:2)", "defect": "an oxygen vacancy", "method": "Plane-wave PAW DFT in VASP 6.6.1, with the potentials In_d, Ga_d_GW, Zn, O and H, at 450 eV, in a periodic amorphous cell of about 72 metal atoms, made self-consistent at the one k-point (¼, ¼, ¼). Each run begins with a rough one in PBEsol, which in a charged cell gives a BRMIX warning, as it starts from neutral atoms. Every run is a single point at a structure that r²SCAN relaxed in our DFT code, in a cell that a learned potential had quenched. A defect's structure is a minimum from a search about one site. It needn't be the lowest there, nor its charge the stable one. The cell has one defect for about 100 O, and a uniform background cancels any charge. Its O are matched to the perfect film's by the least movement, which also names any vacant site, and a distance from the defect is from the nearest of that site and its H. r²SCAN and LAK are meta-GGAs, and HSE06 is a screened hybrid. A quadrupole coupling, as NMR sees it, is C_Q = eQV_zz/h, where V_zz is the largest principal value in size of the electric field gradient at the nucleus, with the atoms at rest and no spin. η is that tensor's asymmetry, from 0 to 1, and near 1 the sign of C_Q means little. Q is 2.85783 for ²H, −25.58 for ¹⁷O, 772 for ¹¹⁵In, 107 for ⁷¹Ga and 122 for ⁶⁷Zn, in mb (Pyykkö, Mol. Phys. 116, 1328, 2018), the last good to 8%. The cores are frozen, so their polarisation is left out. The atoms described are any H, any hydroxyl's O, the nearest metal to any H on metal and, where electrons are trapped, the nearby metal or pair of metals whose spheres gain most s electrons in r²SCAN. Beside an H, those must also match the metals that hold the electrons in our DFT code. If that leaves no O or no metal, the most changed one is added, which is that within 4 Å whose 1s level the defect moves most, up or down. In, Ga and Zn count as bonded to O within 2.65, 2.35 and 2.5 Å, and to H within 2.45, 2.2 and 2.25, and H to O within 1.3.", "film's_making": "The film is modelled by 8 cubic, periodic and stoichiometric cells of 180 atoms, with no surface and no hydrogen of their own. A learned potential cooled each from a melt, at 10 K/ps from 1,900 to 700 K, at no pressure. r²SCAN relaxed the cells to zero pressure, though a cube keeps a shear stress of about 1 GPa, and aged them: it put a vacancy (neutral, and +2) or a proton at each O, or a hydride beside each metal atom, relaxed, undid that and relaxed again, and kept any form that was over 0.04 eV lower with no O–O or metal–metal bond. A wider search can still find lower ones. A sputtered or ALD film isn't made so, and its structure may differ.", "known_errors": "Against PySCF's r²SCAN with all electrons in 11 small molecules, the gradients at In, Ga and Zn were on average 10 to 12% too small with the usual potentials, and 2 to 4% with semicore ones, which free the next s and p shells. With either they were about 4% too small at O, and 3% too large at H. In four cells of amorphous InGaZnO₄, semicore potentials raised In's by 10%, Ga's by 9% and Zn's by 4%. No value here is corrected for that. In five defects' cells with the usual potentials, a cutoff of 600 eV or four k-points moved an element's in r²SCAN by under 1% on average. No larger cell was tried, and no second code has repeated a film.", "lab_check": "Against seven measured couplings of Zn, Ga and O in crystalline oxides and hydroxides, r²SCAN's median miss was 20%, which misses our bar of 15%, LAK's 20% and HSE06's 18%. r²SCAN's were 20 to 26% too small at three Ga, 43% at the one Zn, and up to 17% too large at three O. With semicore potentials, which we tried afterwards, its median miss was 18%. We found none at In or H, or in a film.", "series": "Quadrupole couplings: oxygen vacancies in amorphous In–Ga oxide (In:Ga = 1:2)", "cell": {"name": "cell 5, site 80", "atoms_with_no_defect": "In24 Ga48 O108", "side_Å": 13.04, "film's_density_g/cm³": 5.82}, "charge": "0", "metals_about_the_vacant_site_in_the_perfect_film": "In3Ga", "atoms_within_4_Å_of_the_defect_or_described_below,_by_their_numbers_in_this_cell,_xyz_in_Å": "the vacant site: 0.00 0.00 0.00; Ga 41: 1.24 -0.14 1.29; In 20: 1.02 0.42 -1.61; In 9: -1.13 -1.58 -0.44; O 136: -2.23 0.26 -0.29; O 152: -0.28 0.77 2.25; O 147: 2.69 -0.13 -0.07; In 17: -1.80 1.84 1.01; O 167: 0.19 -2.21 -2.00; O 81: -0.70 1.05 -2.78; O 134: 1.70 -1.85 1.87; O 156: 1.87 2.33 -0.96; O 83: -0.07 3.14 1.08; O 122: -0.55 -3.35 0.57; O 158: 2.29 1.29 2.23; In 16: -2.68 0.48 -2.34; O 90: -2.98 -2.17 0.55; Ga 70: 0.94 2.57 2.54; O 159: -2.39 -1.68 -2.48; Ga 61: 0.84 3.75 -0.47", "about_this_form": ["In r²SCAN this form's highest filled level lies 0.3 to 0.7 eV under the conduction edge. "], "nuclei": [{"nucleus": "¹⁷O of atom 152", "is": "the most changed O within 4 Å", "neighbours_(and_how_many_O_each_metal_has)": "Ga at 2.02 Å (4 O), In at 2.10 Å (5 O), Ga at 2.20 Å (5 O), In at 2.23 Å (5 O)", "from_the_defect_Å": 2.4, "in_the_perfect_film": "In at 2.06 Å (5 O), Ga at 2.06 Å (5 O), Ga at 2.07 Å (5 O), In at 2.23 Å (6 O)", "moved_from_there_Å": 0.18, "in_the_perfect_film_in_r²SCAN": {"C_Q_MHz": 2.44, "η": 0.42}, "C_Q_MHz": {"r²SCAN": 3.15, "LAK": 3.0, "HSE06": 3.3}, "η": {"r²SCAN": 0.8, "LAK": 0.77, "HSE06": 0.74}}, {"nucleus": "¹¹⁵In of atom 20", "is": "a metal with a share of the trapped electrons", "neighbours": "O at 2.09, 2.18, 2.19 and 2.33 Å; nearest metal Ga at 2.96 Å", "from_the_defect_Å": 1.95, "in_the_perfect_film": "O at 2.05, 2.10, 2.16, 2.17 and 2.32 Å; nearest metal Ga at 3.15 Å", "moved_from_there_Å": 0.13, "s_electrons_gained_in_r²SCAN": 0.08, "in_the_perfect_film_in_r²SCAN": {"C_Q_MHz": -287, "η": 0.76}, "C_Q_MHz": {"r²SCAN": 196, "LAK": 201, "HSE06": 210}, "η": {"r²SCAN": 0.82, "LAK": 0.89, "HSE06": 0.86}}, {"nucleus": "⁷¹Ga of atom 41", "is": "a metal with a share of the trapped electrons", "neighbours": "O at 1.87, 1.99, 2.02 and 2.02 Å; nearest metal In at 2.96 Å", "from_the_defect_Å": 1.79, "in_the_perfect_film": "O at 1.85, 1.87, 1.96, 2.02 and 2.06 Å; nearest metal Ga at 2.94 Å", "moved_from_there_Å": 0.11, "s_electrons_gained_in_r²SCAN": 0.06, "in_the_perfect_film_in_r²SCAN": {"C_Q_MHz": 11.1, "η": 0.86}, "C_Q_MHz": {"r²SCAN": 9.6, "LAK": -8.9, "HSE06": 9.9}, "η": {"r²SCAN": 0.97, "LAK": 0.9, "HSE06": 0.99}}], "other_atoms_within_4_Å": {"columns": "the atom (and its neighbours), its distance from the defect in Å, C_Q in MHz in the perfect film in r²SCAN, the same here in r²SCAN, LAK and HSE06, and η here in r²SCAN", "rows": ["In 9 (5 O, was 6 O) 1.99 205 290 280 299 0.50", "O 136 (In3, was In3Ga) 2.27 2.25 3.34 3.14 3.59 0.56", "O 147 (In3Ga) 2.69 2.05 2.69 2.51 2.81 0.19", "In 17 (5 O, was 6 O) 2.77 282 265 261 278 0.14", "O 167 (InGa2) 2.99 3.38 3.99 3.79 4.13 0.65", "O 81 (In3) 3.05 5.25 5.30 4.88 5.59 0.17", "O 134 (InGa3) 3.13 -4.19 3.93 3.75 4.03 0.96", "O 156 (In2Ga) 3.13 5.45 5.56 5.19 5.77 0.50", "O 83 (InGa2) 3.32 4.06 4.12 3.84 4.32 0.33", "O 122 (InGa2) 3.44 4.43 4.40 4.17 4.54 0.46", "O 158 (Ga3) 3.45 4.57 4.71 4.43 4.91 0.52", "In 16 (5 O) 3.59 193 192 187 201 0.44", "O 90 (InGa3) 3.73 -1.84 -2.18 -2.08 -2.26 0.55", "Ga 70 (5 O) 3.74 -15.3 18.8 19.1 19.4 0.44", "O 159 (In2Ga2) 3.83 3.17 3.77 3.63 3.84 0.64", "Ga 61 (4 O) 3.87 -13.6 -14.8 -14.9 -15.6 0.88"]}, "run_times": ["r²SCAN ground state, with core levels and field gradients, in VASP, 2 runs (179 to 180 atoms): 662 to 675 s each on 16 vCPUs (AMD EPYC, Intel Xeon).", "LAK ground state, with core levels and field gradients, in VASP (179 atoms): 1,090 s on 16 vCPUs (AMD EPYC).", "HSE06 ground state, with core levels and field gradients, in VASP (179 atoms): 2,760 s on 16 vCPUs (Intel Xeon)."]}